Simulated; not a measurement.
{"formula": "Er3Pt4", "space_group": "R-3", "property": "optical response and colour of a metal", "method": {"name": "r²SCAN", "program": "our DFT code", "known_error": "In our tests on 21 metals, its reflectance near 633 nm missed the measured one by 4 percentage points in the median, but by 19 to 28 in copper, TiN and AuAl₂, and in an earlier test by 38 in VN."}, "notes": ["The spectrum is that of independent particles, without local fields or spin–orbit coupling. The free electrons' damping isn't calculated, but taken as 0.1 eV. The transitions between bands are smeared by 0.1 eV, and their lifetimes, which would smooth peaks and dips, are left out.", "A reflectance is a flat surface's at normal incidence, and the colour is that of its mirror reflection in daylight. They and ε are means over polarisations. The film is free-standing and has that mean ε, and the sunlight is AM1.5G. The sphere is far smaller than the wavelength, and a value for a range is a mean over photon energy.", "The 4f electrons of Er are held in the core, so every transition from or to them is missing.", "The lowest plasmon is taken as the first energy at which ε₁ rises through zero with an ε₂ under 2, or under 5 if that zero is sharp. The strongest peak of energy loss can lie far higher. Over 8 eV ε₁ often grazes zero, so the plasmon can be many eV wide, and another zero could have counted. Its energy hasn't been tested against measurement.", "The remaining notes are on the crystal's structure and ground state.", "Er is calculated as trivalent, with its 4f electrons held in the core, so their moment and levels are left out. Its PAW file is pslibrary's, regenerated with an added f projector that was set by agreement with VASP.", "The ground state's values with spin–orbit coupling are our DFT code's without it, plus the changes that VASP finds in r²SCAN, since our DFT code can't add it with our PAW files that hold 4f electrons in the core."], "values": {"unscreened_plasma_energy_of_free_electrons_eV": 3.05, "least_unscreened_plasma_energy_over_polarisations_eV": 2.92, "polarisation_of_plasmon_and_onset": "along c", "lowest_plasmon_eV": 13.05, "interband_onset_eV": null, "reflectance_percent": {"450 nm": 49, "550 nm": 56, "633 nm": 55, "650 nm": 56}, "permittivity_at_633_nm": {"ε1": -1.2, "ε2": 20}, "interband_ε2": {"0.5 eV": 72, "0.75 eV": 50, "1 eV": 45, "1.25 eV": 36, "1.5 eV": 29, "2 eV": 20, "3 eV": 13, "5 eV": 7.4}, "plasmonic_quality_−ε1/ε2_at_633_nm": 0.06, "colour_CIELAB": {"L*": 79, "a*": -2, "b*": 5, "C*": 6}, "sunlight_absorbed_by_an_opaque_piece_percent": 41, "daylight_through_a_10_nm_film_percent": 23, "width_of_hyperbolic_range_eV": 0.0, "absorption_of_a_small_sphere_in_water_um2_per_um3": {"400 to 700 nm": 16, "700 to 1350 nm": 4.7}, "mean_interband_ε2_from_800_to_2500_nm": 44}, "structure": {"cell": {"a": 13.01, "c": 5.661}, "sites": [["Er", "18f", 0.0419, 0.2101, 0.2374], ["Pt", "3a", 0, 0, 0], ["Pt", "3b", 0, 0, 0.5], ["Pt", "18f", 0.0526, 0.2713, 0.72]], "relaxed_in": "r²SCAN", "starting_structure": "a calculated one from the Materials Project"}, "ground_state": {"method": "r²SCAN", "program": "our DFT code", "energy_above_hull_meV_per_atom": 0, "magnetic_order_without_4f_moments": "none"}, "notes_on_the_results": {"notes": ["The free electrons' plasma energy is 3.05 eV (2.9 across c and 3.3 along c). The plasmon is given for light polarised along c, where the crystal conducts best. That polarisation's ε₁ first rises through zero at 1.73 eV, but with an ε₂ of 19 that is too damped to count as a plasmon. The lowest zero that is sharp, or has little loss, is the plasmon at 13.05 eV.", "For light polarised along c, the ε₂ of the transitions between bands is already over 1 at 0.3 eV, the lowest energy that is looked at, so no onset is given. A clear window, in which it stays under 1 just above the plasmon, is looked for only where the plasmon lies under 5 eV.", "At 633 nm, by axis, ε is −3.4 + 20i across c and 3.3 + 20i along c. Depending on the polarisation, it reflects 57% across c and 51% along c, a contrast of 6 points.", "The absorption of a small sphere of it in water has no strong, clear peak between 0.5 and 5 eV, but rises to 65 μm² per μm³ by 5 eV. The sphere's plasmon needs ε₁ near −3.5 and a small ε₂.", "From 0.65 eV to 1.21 eV, ε₁ is negative for one polarisation and positive for another, and that is the widest of several such stretches. But to count as hyperbolic it has to be larger in size than ε₂ in both, and no such range is 0.05 eV wide. Within that stretch it comes nearest at 0.92 eV, where ε is 6.1 + 47i across c and −7.4 + 53i along c."]}, "run_times": {"this_property": ["Our DFT code, r²SCAN single point with independent-particle optics (14 atoms, 250 k-points, 150 empty bands): 86 min on 16 vCPUs (AMD EPYC)."]}}